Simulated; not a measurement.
{"formula": "ErOsB2", "space_group": "Pnma", "property": "plasma frequency and Fermi velocity", "method": {"name": "r²SCAN", "program": "Our DFT code and BoltzTraP2 26.3.1", "known_error": "In our tests on 28 metals, its plasma frequencies missed the measured ones by 13% in the median and were mostly too high, most of all in the magnets Fe and FeSn, at 1.7 and 2.6 times the measured."}, "notes": ["BoltzTraP2 interpolated the bands from 180 irreducible k-points. The sums over the Fermi surface are at 300 K, without spin–orbit coupling. The plasma frequency is Drude's, unscreened. All electrons are taken to have one mean free path λ, which isn't calculated. Correlations that make electrons heavier are left out.", "The remaining notes are on the crystal's structure and ground state.", "Er is calculated as trivalent, with its 4f electrons held in the core, so their moment and levels are left out. Its PAW file is pslibrary's, regenerated with an added f projector that was set by agreement with VASP.", "The ground state's values with spin–orbit coupling are our DFT code's without it, plus the changes that VASP finds in r²SCAN, since our DFT code can't add it with our PAW files that hold 4f electrons in the core."], "structure": {"cell": {"a": 5.833, "b": 5.271, "c": 6.33}, "sites": [["Er", "4c", 0.0094, 0.25, 0.1658], ["Os", "4c", 0.1771, 0.25, 0.6807], ["B", "8d", 0.1386, 0.5819, 0.4611]], "relaxed_in": "r²SCAN", "starting_structure": "a calculated one from the Materials Project"}, "values": {"plasma_frequency_eV": 1.85, "rms_fermi_velocity_1e5_m_per_s": 2.15, "resistivity_times_mean_free_path_1e-16_ohm_m2": 33.1, "lowest_plasma_frequency_eV": 1.7, "highest_plasma_frequency_eV": 1.96, "resistivity_times_mean_free_path_along_best_axis_1e-16_ohm_m2": 31.2, "resistivity_times_mean_free_path_along_worst_axis_1e-16_ohm_m2": 36.5}, "ground_state": {"method": "r²SCAN", "program": "our DFT code", "energy_above_hull_meV_per_atom": 0, "magnetic_order_without_4f_moments": "none"}, "notes_on_the_results": {"notes": ["The plasma frequency is 1.96 eV along a, 1.89 along b and 1.70 along c, with a root mean square of 1.85. On their own k-mesh, these sums have 0.35 states per eV and atom at the Fermi level.", "The resistivity times λ is 31.2 × 10⁻¹⁶ Ω m² along a, 32.1 along b and 36.5 along c, with a harmonic mean of 33.1."]}, "run_times": {"this_property": ["Our DFT code, r²SCAN single point with band energies, 3 runs (16 atoms, 240 k-points): from 11 s (bands at 84 k-points) to 20 s (bands at 320 k-points) on 16 vCPUs (AMD EPYC), summing to 43 s.", "BoltzTraP2, band interpolation and Boltzmann transport, 2 runs (16 atoms, 4 bands): 4 s (84 irreducible k-points) and 4 s (180 irreducible k-points) on 4 vCPUs (AMD EPYC).", "Together these used 12 vCPU-minutes."]}}